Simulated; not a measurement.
{"formula": "SnW3(PO4)6", "space_group": "P1", "property": "surface energy and band edges", "of": {"face": "(0 1 -1)", "terminations": ["PO, with O at 0.25 Å beneath it as cut", "O, with O at 0.10 Å and O at 0.33 Å beneath it as cut"]}, "method": {"name": "r²SCAN+U (U = 3 eV on W) on a slab", "program": "dft"}, "notes": ["The slab's two sides differ, so its energy and stress are their means, and any pair of numbers is in the order of the terminations.", "In the slab, the orbitals that have a U started from the crystal's own filling. The free atoms were slightly shaken. The outer ions' other fillings weren't searched, and one may lie lower.", "The slab is bare and stoichiometric. A learned potential (PET-OMat) chose its cut and starting positions, from which r²SCAN+U relaxed it, with its middle held.", "The values leave out spin–orbit coupling.", "The remaining notes are on the crystal's structure and ground state.", "The gap in r²SCAN+U may be too narrow, but a U on Mo or W can also open a gap in a crystal that is really a metal.", "The magnetic orders were compared without spin–orbit coupling, which is strong on W, and can change which is lowest.", "r²SCAN+U can choose the wrong magnetic order, or give one to a crystal that really has none.", "With a U, an order of the d orbitals can distort a crystal far more than it really does."], "caution": "Some of these results are doubtful; see the notes after them.", "structure": {"cell": {"a": 8.566, "b": 8.582, "c": 8.921, "alpha": 118.7, "beta": 90.19, "gamma": 119.73}, "sites": [["Sn", "1a", 0, 0, 0], ["W", "1a", 0.2922, 0.5876, 0.8714], ["W", "1a", 0.5013, 0.9992, 0.5053], ["W", "1a", 0.7828, 0.5795, 0.3591], ["P", "1a", 0.1051, 0.7911, 0.1826], ["P", "1a", 0.1808, 0.7939, 0.686], ["P", "1a", 0.3916, 0.5062, 0.1889], ["P", "1a", 0.6162, 0.508, 0.6873], ["P", "1a", 0.6749, 0.0721, 0.1796], ["P", "1a", 0.8945, 0.0743, 0.6809], ["O", "1a", 0.0192, 0.6751, 0.5205], ["O", "1a", 0.0891, 0.274, 0.7309], ["O", "1a", 0.1206, 0.968, 0.1692], ["O", "1a", 0.1419, 0.6496, 0.0135], ["O", "1a", 0.1767, 0.9601, 0.8554], ["O", "1a", 0.1854, 0.6267, 0.7033], ["O", "1a", 0.1948, 0.3221, 0.153], ["O", "1a", 0.2626, 0.8986, 0.3502], ["O", "1a", 0.3688, 0.9243, 0.6551], ["O", "1a", 0.3964, 0.5583, 0.0464], ["O", "1a", 0.4482, 0.7078, 0.3734], ["O", "1a", 0.4565, 0.5422, 0.7436], ["O", "1a", 0.4941, 0.9029, 0.016], ["O", "1a", 0.542, 0.4613, 0.1926], ["O", "1a", 0.5501, 0.2879, 0.6485], ["O", "1a", 0.6265, 0.0624, 0.3448], ["O", "1a", 0.6277, 0.5121, 0.5212], ["O", "1a", 0.739, 0.2902, 0.2188], ["O", "1a", 0.7453, 0.1202, 0.6626], ["O", "1a", 0.7992, 0.6759, 0.845], ["O", "1a", 0.8282, 0.0309, 0.1515], ["O", "1a", 0.8614, 0.8857, 0.4995], ["O", "1a", 0.8774, 0.029, 0.8277], ["O", "1a", 0.9148, 0.6399, 0.183]], "relaxed_in": "r²SCAN+U (U = 3 eV on W)", "starting_structure": "a calculated one from the Materials Project", "slab": {"atoms": 68, "thickness_A": 14.1, "surface_cell": {"a": 8.57, "b": 8.93, "gamma": 118.7}}}, "values": {"mean_surface_energy_J_per_m2": null, "ionisation_energy_eV": null, "electron_affinity_eV": null}, "ground_state": {"method": "r²SCAN+U", "program": "dft", "energy_above_hull_meV_per_atom": 5, "magnetic_order": "ferromagnetic"}, "notes_on_the_results": {"notes": ["Those differ slightly, which adds to the error of any difference between the runs, and can by itself fail a check.", "The slab, or the cell that it's set against, may not have kept the crystal's state of spins and orbitals, since the slab has under a quarter of that cell's gap. So its figures are unreliable, and none is given as a value.", "The cut breaks 3.0 P–O (1.51 to 1.56 Å), 3.0 Sn–O (2.02 to 2.04 Å) and 3.0 W–O (1.99 to 2.06 Å) bonds per nm², for the two new faces together.", "The remaining notes are on the crystal's structure and ground state.", "The crystal's relaxation began in space group R3 with 34 atoms in the primitive cell, and didn't keep that symmetry."], "on_the_method": {"known_error": "None applies, since it gives no value."}}, "run_times": {"this_property": ["The learned potential PET-OMat, first guess at the structure, which DFT may not use (34 atoms): 17 s on 4 vCPUs (AMD EPYC).", "The learned potential PET-OMat, screening and relaxations of candidate slabs, 5 runs: from 3.0 min (at most 96 atoms, 1 face) to 14 min (at most 96 atoms, 7 faces) on 16 vCPUs, summing to 37 min.", "r²SCAN+U single point, 21 runs (spin-polarised): from 28 s (34 atoms, 36 k-points) to 30 min (102 atoms, 49 k-points, cell with vacuum) on 16 vCPUs, summing to 2.8 h.", "r²SCAN+U relaxation in a fixed cell, 11 runs (spin-polarised): from 73 s (34 atoms, 36 k-points, 8 steps) to 35 min (102 atoms, 25 k-points, cell with vacuum, 27 steps) on 16 vCPUs, summing to 75 min.", "r²SCAN+U single point with band energies, 2 runs (spin-polarised): 26 s (34 atoms, 3×3×3 k-mesh, bands at 1 k-point) and 5.9 min (102 atoms, 16 k-points, bands at 20 k-points, cell with vacuum) on 16 vCPUs (AMD EPYC).", "HSE06 single point with band energies, 2 runs (34 atoms, 3×3×3 k-mesh, bands at 5 k-points, spin-polarised): 2.1 to 2.8 min each on 32 vCPUs.", "PBEsol+U single point, 2 runs (34 atoms, 8 k-points, spin-polarised): 33 to 37 s each on 4 vCPUs (AMD EPYC).", "PBEsol+U search for the lowest filling of the orbitals (34 atoms, 8 k-points, spin-polarised, light settings): 6.1 min on 4 vCPUs (AMD EPYC).", "HSE06 single point, unfinished (68 atoms, 4 k-points, spin-polarised, cell with vacuum): 13 h on 16 vCPUs (AMD EPYC).", "r²SCAN+U relaxation in a fixed cell, with its SCF unconverged, 2 runs (68 atoms, 4 k-points, spin-polarised, cell with vacuum): 6.6 min and 19 min (3 steps) on 16 vCPUs (AMD EPYC).", "r²SCAN+U relaxation in a fixed cell, 2 runs (68 atoms, 4 k-points, spin-polarised, cell with vacuum): 88 min (21 steps) and 90 min (22 steps) on 32 vCPUs (AMD EPYC).", "r²SCAN+U relaxation in a fixed cell, 3 runs (68 atoms, spin-polarised, cell with vacuum): from 36 min (4 k-points, 25 steps) to 47 min (25 k-points, 5 steps) on 16 vCPUs (AMD EPYC), summing to 2.0 h.", "r²SCAN+U single point, 3 runs (49 k-points, spin-polarised, cell with vacuum): from 13 min (68 atoms) to 38 min (102 atoms) on 32 vCPUs, summing to 64 min.", "r²SCAN+U single point, 3 runs (102 atoms, 9 k-points, spin-polarised, cell with vacuum): 19 to 26 min each on 16 vCPUs (AMD EPYC), summing to 70 min.", "Together these used 468 vCPU-hours.", "These runs were for 6 cuts of its faces together."]}}